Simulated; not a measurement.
{"formula": "Bi2AlS4Cl", "space_group": "C2/m", "property": "refractive index and optical absorption", "method": {"name": "r²SCAN+rVV10 by independent particles, moved to HSE06's gap, without excitons, local fields, phonons or spin–orbit coupling", "program": "dft", "known_error": "In our tests on 54 crystals with direct gaps over 1.2 eV, it missed the refractive index measured below the gap by 3% on average, while Abbe numbers were about a quarter too high, and absorption near the edge was often only half the measured."}, "notes": ["Local fields would lower the index and the absorption most for light polarised perpendicular to its layers. In our tests on four layered semiconductors, that index less the one within the layers was 0.2 to 0.6 too high, so a large birefringence may be half the real one, and a small one many times too small or of the wrong sign. If p, d or f levels of Bi form a band edge, spin–orbit coupling mixes them, which can brighten a weak or forbidden transition, though not one that parity forbids, and can shrink the spread between polarisations.", "The onsets share the error of HSE06's gap. In our tests on 56 compounds of Tl, Pb or Bi, HSE06 without spin–orbit coupling missed the measured gap by 0.5 eV on average, and was usually too wide.", "Coordinates of k are in the reciprocal axes of the conventional cell.", "The remaining notes are on the crystal's structure and ground state.", "Without spin–orbit coupling, the gap in r²SCAN+rVV10 of a compound of Pb, Bi or Po can be far wider than the real one, as it is in PbTe and Bi₂Te₃.", "With spin–orbit coupling a gap in r²SCAN+rVV10 is usually too narrow, so it needn't be nearer the real one than the gap without."], "caution": "Some of these results are doubtful; see the notes after them.", "structure": {"cell": {"a": 12.04, "b": 3.769, "c": 8.849, "beta": 117.28}, "sites": [["Bi", "4i", 0.2042, 0, 0.7397], ["Al", "2a", 0, 0, 0], ["S", "4i", 0.153, 0, 0.2928], ["S", "4i", 0.3883, 0, 0.0568], ["Cl", "2d", 0, 0.5, 0.5]], "relaxed_in": "r²SCAN+rVV10", "starting_structure": "a calculated one, made by putting other elements into a structure from the Materials Project or the Crystallography Open Database and relaxing it with the learned potential PET-OMat"}, "values": {"refractive_index_at_long_wavelengths": 2.89, "electronic_permittivity": 8.35, "refractive_index_at_589_nm": 3.16, "refractive_index_at_589_nm_by_polarisation": {"nearly perpendicular to the ab plane": 3.02, "at 8° from a": 3.21, "along b": 3.23}, "birefringence_at_long_wavelengths": 0.183, "birefringence_at_589_nm": 0.217, "abbe_number": null, "onset_of_direct_absorption_at_1_per_μm_eV": 2.84, "onset_above_band_gap_eV": 0.34, "onset_of_direct_absorption_at_10_per_μm_eV": 3.34, "direct_absorption_at_589_nm_per_μm": 0, "efficiency_of_an_ideal_solar_cell_0.5_μm_thick_by_direct_absorption_percent": 7.0}, "ground_state": {"method": "r²SCAN+rVV10", "program": "dft", "energy_above_hull_meV_per_atom": 11, "magnetic_order": "none"}, "notes_on_the_results": {"notes": ["Every transition is moved up by 0.38 eV, which makes the least direct gap 2.55 eV, as in HSE06. The band gap in HSE06 is 2.49 eV, and without phonons nothing is absorbed between the two.", "The transition across r²SCAN+rVV10's least direct gap, at a point near k = (0.37, 0, −0.37), is weak: its Kane energy 2|p|²/m is 0.28 eV, as a mean over polarisations. The first transition at that point whose mean Kane energy is 1 eV or more lies 0.28 eV higher.", "Some polarisation reaches 1 per μm at 2.69 eV, and at 3.15 eV all of them do, a spread of 0.46 eV. The first polarisation lies at 26° from a and the last along b, 90° apart.", "Up to 10 eV, the mean ε₂, smoothed by 0.1 eV, has peaks of 19 at 4.5 eV and 5.5 at 8.9 eV.", "The mean index rises by 0.2584 from 656 to 486 nm, for an Abbe number of 8.4, which doesn't count, since the crystal absorbs at or near those wavelengths.", "Sunlight (AM1.5G) offers 6.3 mA/cm² above the band gap of 2.49 eV, of which a film 500 nm thick on a mirror, with no reflection at its front, absorbs 3.5 by direct transitions. With only the radiative loss of a perfect absorber with that gap, a film's efficiency would be 7.0%.", "Spin–orbit coupling, which is left out, narrows the least direct gap by 0.30 eV, and may move the onsets by as much. A solar cell's efficiency could be far from this one."]}, "run_times": {"this_property": ["HSE06 single point with band energies (8 atoms, 54 k-points, bands at 7 k-points): 18 s on 16 vCPUs (Intel Xeon).", "r²SCAN+rVV10 single point with independent-particle optics (8 atoms, 108 k-points, 66 bands, k·p interpolation between the k-points): 52 s on 4 vCPUs (Intel Xeon).", "r²SCAN+rVV10 single point with independent-particle optics (8 atoms, 108 k-points, 1 k-point for the optics, 14 empty bands): 31 s on 4 vCPUs (Intel Xeon).", "Together these used 10 vCPU-minutes."]}}